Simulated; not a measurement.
{"formula": "BaPt4Ge12", "space_group": "Im-3", "property": "surface energy and work function", "of": {"face": "(1 1 0)", "terminations": ["2 Ge, with Pt2Ge2 at 0.88 Å beneath it as cut", "Ge, with 2 Ge at 0.33 Å beneath it as cut"]}, "method": {"name": "r²SCAN on a slab", "program": "dft", "known_error": "In our r²SCAN tests, work functions were 0.2 eV too low on average and up to 0.7 (37 faces of 16 crystals), and five elements' mean surface energies within 21% of measurement; compounds' are untested."}, "notes": ["The surface stress is rough: in our test on one face of a metal, it went from 0.8 to 1.9 N/m with the mesh and the thickness.", "The slab's two sides differ, so its energy and stress are their means, and any pair of numbers is in the order of the terminations.", "The slab is bare and stoichiometric. A learned potential (PET-OMat) chose its cut and starting positions, from which r²SCAN relaxed it, with its middle held. A reconstruction may have been missed, and no other thickness was tried.", "The values leave out spin–orbit coupling."], "values": {"mean_surface_energy_J_per_m2": 0.96, "work_function_eV": [4.6, 4.0], "mean_tensile_surface_stress_averaged_over_directions_N_per_m": -0.5, "outer_atoms_move_out_from_slab_middle_A": [{"Ge": -0.18}, {"Ge": -0.29}]}, "structure": {"cell": {"a": 8.717}, "sites": [["Ba", "2a", 0, 0, 0], ["Pt", "8c", 0.25, 0.25, 0.25], ["Ge", "24g", 0, 0.1518, 0.3566]], "relaxed_in": "r²SCAN", "starting_structure": "a calculated one from the Materials Project", "slab": {"atoms": 34, "thickness_A": 12.3, "surface_cell": {"a": 7.55, "b": 7.55, "gamma": 109.5}}}, "ground_state": {"method": "r²SCAN", "program": "dft", "energy_above_hull_meV_per_atom": 11, "magnetic_order": "none"}, "notes_on_the_results": {"notes": ["The cut breaks 7.4 Pt–Ge (2.52 Å), 5.6 Ba–Ge (3.38 Å) and 3.7 Ge–Ge (2.50 to 2.65 Å) bonds per nm², for the two new faces together.", "Another cut of this face gives 0.99 J/m², as the mean of its two sides."]}, "run_times": {"this_property": ["The learned potential PET-OMat, first guess at the structure, which DFT may not use (17 atoms): 16 s on 4 vCPUs (Intel Xeon).", "The learned potential PET-OMat, screening and relaxations of candidate slabs, 3 runs (at most 112 atoms): from 90 s (1 face) to 3.9 min (7 faces) on 16 vCPUs, summing to 7.4 min.", "r²SCAN relaxation in a fixed cell, 7 runs (cell with vacuum): from 69 s (34 atoms, 25 k-points, 5 steps) to 8.2 min (68 atoms, 15 k-points, 8 steps) on 16 vCPUs (Intel Xeon), summing to 25 min.", "r²SCAN single point, 11 runs: from 77 s (17 atoms, 704 k-points) to 6.0 min (68 atoms, 32 k-points, cell with vacuum) on 16 vCPUs (Intel Xeon), summing to 32 min.", "Together these used 17 vCPU-hours.", "These runs were for 7 cuts of its faces together."]}}